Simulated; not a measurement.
{"material": "amorphous Al₀.₅Mg₀.₅O₀.₉₁N₀.₂₃ on 4H-SiC", "family": "amorphous insulators on GaN and silicon carbide", "design": {"channel": "4H-SiC", "host": "Al", "guest": "Mg", "share": 0.5, "nitrogen": 0.2}, "what": "one periodic stack of amorphous Al₀.₅Mg₀.₅O₀.₉₁N₀.₂₃ and 4H-SiC(0001), with two interfaces", "formula": "Al29Mg29C120H24N15O62Si120", "method": "Quenched from the melt with the learned potential PET-MAD, and partly relaxed in r²SCAN with the channel's inner planes held. The barriers use this stack's line-up, HSE06 edges for the channel, and dielectric-dependent PBE0 edges for the vibrating glass. The channel is two mirrored halves, whose backs are capped with hydrogen and face each other across a gap.", "check_against_measurements": {"summary": "Barriers for holes were compared with 18 photoemission values from three groups, mostly of simple oxides on GaN. A change of insulator within one group's values was 0.63 eV off, against 1.03 eV for predicting no change, but among the metal oxides alone it was hardly better than predicting no change. Barriers for electrons failed the same check (1.6 eV off, no better than no change), and oxynitrides, the interface's own dipole and the other properties are unchecked.", "properties": {"barrier for holes": {"bar": "missed, with an error in a change of 0.63 eV, where 0.5 was allowed and predicting no change gives 1.03", "least_change_taken_as_resolved": "0.65 eV"}}, "failed": {"barrier for electrons": "an error in a change of 1.63 eV, against a bar of 0.50 and 1.60 for predicting no change"}}, "known_limit": "Against 12 measured cases on GaN and SiC, ten of this method's conduction edges were within about 0.8 eV, as often high as low. MgO's was about 3 eV too low, and that of an oxide of Al and Ti 1.5 eV too high. So a change in the barrier for electrons between insulators was no better than predicting none.", "caveats": ["By our own rule, a cell is partly crystallised if its cations' strongest Bragg peak is over half a perfect crystal's. Glassy ones have 0.15 to 0.4 of it, and some lie between.", "The hybrid's gaps of these glasses can miss those of real films by about 2 eV either way. Silica's is 9.9 eV against a measured 8.9 (Afanas'ev and Stesmans, 2000), and MgO's barriers on GaN are 2.3 eV for holes and 0.1 for electrons, against a measured 1.2 and 2.8 (Supardan and colleagues, 2019)."], "why_null": "On GaN, this method put the conduction edge about 3 eV too low for MgO, and 1.5 eV too high for an oxide of Al and Ti, so it gives no barrier for electrons for insulators like those.", "against_photoemission": "This very pair wasn't compared. In the check's Al₂O₃ on 4H-SiC, the insulator's conduction edge over the channel's valence edge is 0.82 eV below one group's measured value, and the barrier for holes is 0.71 eV above one group's measured value. In the check's Al₂Hf₂O₇ on 4H-SiC, the insulator's conduction edge over the channel's valence edge is 0.24 eV below one group's measured value, and the barrier for holes is 1.01 eV above one group's measured value. Nitrogen moves the valence edge, and this design may miss by another amount.", "quench_ps": 13.8, "partly_crystallised": false, "strongest_bragg_peak_of_the_cations": 0.495, "barriers_ev": {"electrons": null, "holes": 2.064}, "r2scan_gap_at_one_k_point_ev": 2.466, "largest_force_left_ev_angstrom": 0.149, "structure_from_learned_potential": {"lattice_angstrom": [[9.228, 5.328, 0.0], [-9.228, 5.328, 0.0], [0.0, 0.0, 45.184]], "sites_fractional": [["Si", 0.9966, 0.5015, 0.6062], ["Si", 0.1669, 0.8316, 0.6085], ["Si", 0.003, 0.0025, 0.6071], ["Si", 0.1683, 0.3375, 0.6073], ["Si", 0.3345, 0.6708, 0.6065], ["Si", 0.3355, 0.1698, 0.6072], ["Si", 0.503, 0.5052, 0.6059], ["Si", 0.6703, 0.8349, 0.6061], ["Si", 0.5035, 0.0021, 0.6071], ["Si", 0.6674, 0.3334, 0.6048], ["Si", 0.8335, 0.6661, 0.6059], ["Si", 0.8363, 0.1683, 0.6078], ["C", 0.1667, 0.6676, 0.5931], ["C", 0.3331, 0.0001, 0.5941], ["C", 0.1681, 0.1698, 0.5933], ["C", 0.3349, 0.5034, 0.5932], ["C", 0.5022, 0.8345, 0.5928], ["C", 0.5009, 0.3361, 0.5926], ["C", 0.6691, 0.6688, 0.5921], ["C", 0.8362, 0.0004, 0.5927], ["C", 0.668, 0.1678, 0.5922], ["C", 0.8326, 0.501, 0.5917], ["C", 0.0021, 0.8343, 0.5938], ["C", 0.0028, 0.3374, 0.5929], ["Si", 0.1667, 0.6669, 0.551], ["Si", 0.333, 0.9998, 0.5515], ["Si", 0.1665, 0.1672, 0.5511], ["Si", 0.3332, 0.5005, 0.5509], ["Si", 0.5005, 0.8337, 0.5509], ["Si", 0.4999, 0.3336, 0.5507], ["Si", 0.6672, 0.6671, 0.5504], ["Si", 0.8339, 0.0001, 0.551], ["Si", 0.6669, 0.1666, 0.5508], ["Si", 0.8332, 0.4999, 0.5502], ["Si", 0.0006, 0.8337, 0.5512], ["Si", 0.0004, 0.334, 0.5511], ["C", 0.1667, 0.5, 0.537], ["C", 0.3333, 0.8333, 0.537], ["C", 0.1667, 1.0, 0.537], ["C", 0.3333, 0.3333, 0.537], ["C", 0.5, 0.6667, 0.537], ["C", 0.5, 0.1667, 0.537], ["C", 0.6667, 0.5, 0.537], ["C", 0.8333, 0.8333, 0.537], ["C", 0.6667, 1.0, 0.537], ["C", 0.8333, 0.3333, 0.537], ["C", 0.0, 0.6667, 0.537], ["C", 0.0, 0.1667, 0.537], ["Si", 0.1667, 0.5, 0.4951], ["Si", 0.3333, 0.8333, 0.4951], ["Si", 0.1667, 1.0, 0.4951], ["Si", 0.3333, 0.3333, 0.4951], ["Si", 0.5, 0.6667, 0.4951], ["Si", 0.5, 0.1667, 0.4951], ["Si", 0.6667, 0.5, 0.4951], ["Si", 0.8333, 0.8333, 0.4951], ["Si", 0.6667, 1.0, 0.4951], ["Si", 0.8333, 0.3333, 0.4951], ["Si", 0.0, 0.6667, 0.4951], ["Si", 0.0, 0.1667, 0.4951], ["C", 0.1667, 0.6667, 0.4811], ["C", 0.3333, 0.0, 0.4811], ["C", 0.1667, 0.1667, 0.4811], ["C", 0.3333, 0.5, 0.4811], ["C", 0.5, 0.8333, 0.4811], ["C", 0.5, 0.3333, 0.4811], ["C", 0.6667, 0.6667, 0.4811], ["C", 0.8333, 0.0, 0.4811], ["C", 0.6667, 0.1667, 0.4811], ["C", 0.8333, 0.5, 0.4811], ["C", 0.0, 0.8333, 0.4811], ["C", 0.0, 0.3333, 0.4811], ["Si", 0.1667, 0.6667, 0.4393], ["Si", 0.3333, 0.0, 0.4393], ["Si", 0.1667, 0.1667, 0.4393], ["Si", 0.3333, 0.5, 0.4393], ["Si", 0.5, 0.8333, 0.4393], ["Si", 0.5, 0.3333, 0.4393], ["Si", 0.6667, 0.6667, 0.4393], ["Si", 0.8333, 0.0, 0.4393], ["Si", 0.6667, 0.1667, 0.4393], ["Si", 0.8333, 0.5, 0.4393], ["Si", 0.0, 0.8333, 0.4393], ["Si", 0.0, 0.3333, 0.4393], ["C", 1.0, 0.5, 0.4255], ["C", 0.1667, 0.8333, 0.4255], ["C", 0.0, 0.0, 0.4255], ["C", 0.1667, 0.3333, 0.4255], ["C", 0.3333, 0.6667, 0.4255], ["C", 0.3333, 0.1667, 0.4255], ["C", 0.5, 0.5, 0.4255], ["C", 0.6667, 0.8333, 0.4255], ["C", 0.5, 1.0, 0.4255], ["C", 0.6667, 0.3333, 0.4255], ["C", 0.8333, 0.6667, 0.4255], ["C", 0.8333, 0.1667, 0.4255], ["Si", 1.0, 0.5, 0.3836], ["Si", 0.1667, 0.8333, 0.3836], ["Si", 0.0, 0.0, 0.3836], ["Si", 0.1667, 0.3333, 0.3836], ["Si", 0.3333, 0.6667, 0.3836], ["Si", 0.3333, 0.1667, 0.3836], ["Si", 0.5, 0.5, 0.3836], ["Si", 0.6667, 0.8333, 0.3836], ["Si", 0.5, 1.0, 0.3836], ["Si", 0.6667, 0.3333, 0.3836], ["Si", 0.8333, 0.6667, 0.3836], ["Si", 0.8333, 0.1667, 0.3836], ["C", 0.1667, 0.6667, 0.3696], ["C", 0.3333, 0.0, 0.3696], ["C", 0.1667, 0.1667, 0.3696], ["C", 0.3333, 0.5, 0.3696], ["C", 0.5, 0.8333, 0.3696], ["C", 0.5, 0.3333, 0.3696], ["C", 0.6667, 0.6667, 0.3696], ["C", 0.8333, 0.0, 0.3696], ["C", 0.6667, 0.1667, 0.3696], ["C", 0.8333, 0.5, 0.3696], ["C", 0.0, 0.8333, 0.3696], ["C", 0.0, 0.3333, 0.3696], ["H", 0.1667, 0.6667, 0.346], ["H", 0.3333, 0.0, 0.346], ["H", 0.1667, 0.1667, 0.346], ["H", 0.3333, 0.5, 0.346], ["H", 0.5, 0.8333, 0.346], ["H", 0.5, 0.3333, 0.346], ["H", 0.6667, 0.6667, 0.346], ["H", 0.8333, 0.0, 0.346], ["H", 0.6667, 0.1667, 0.346], ["H", 0.8333, 0.5, 0.346], ["H", 0.0, 0.8333, 0.346], ["H", 0.0, 0.3333, 0.346], ["Si", 0.9988, 0.5056, 0.9973], ["Si", 0.1684, 0.8347, 0.999], ["Si", 0.0002, 0.0019, 0.0012], ["Si", 0.1678, 0.3366, 0.0014], ["Si", 0.3343, 0.6659, 0.9998], ["Si", 0.331, 0.1646, 0.998], ["Si", 0.5009, 0.5021, 0.001], ["Si", 0.6665, 0.8359, 0.0012], ["Si", 0.5003, 0.0012, 0.9978], ["Si", 0.6676, 0.335, 0.0004], ["Si", 0.8317, 0.669, 0.9997], ["Si", 0.8338, 0.1676, 0.9996], ["C", 0.1662, 0.667, 0.0131], ["C", 0.3342, 0.0015, 0.0132], ["C", 0.1671, 0.1677, 0.0141], ["C", 0.3342, 0.5009, 0.0148], ["C", 0.4997, 0.8351, 0.0139], ["C", 0.4991, 0.3324, 0.0132], ["C", 0.6669, 0.6692, 0.0144], ["C", 0.8346, 0.0028, 0.0145], ["C", 0.6676, 0.1678, 0.013], ["C", 0.8331, 0.5021, 0.0137], ["C", 0.0006, 0.835, 0.0132], ["C", 0.9986, 0.3369, 0.0127], ["Si", 0.1664, 0.6666, 0.0551], ["Si", 0.3336, 0.0002, 0.0551], ["Si", 0.1671, 0.1666, 0.0558], ["Si", 0.3335, 0.5004, 0.0561], ["Si", 0.4995, 0.8337, 0.0555], ["Si", 0.4996, 0.3326, 0.0554], ["Si", 0.6667, 0.667, 0.0559], ["Si", 0.8336, 0.0008, 0.0561], ["Si", 0.6667, 0.1666, 0.0553], ["Si", 0.8337, 0.5003, 0.0555], ["Si", 0.0004, 0.8336, 0.0555], ["Si", 0.9994, 0.3344, 0.0552], ["C", 0.1667, 0.5, 0.0695], ["C", 0.3333, 0.8333, 0.0695], ["C", 0.1667, 1.0, 0.0695], ["C", 0.3333, 0.3333, 0.0695], ["C", 0.5, 0.6667, 0.0695], ["C", 0.5, 0.1667, 0.0695], ["C", 0.6667, 0.5, 0.0695], ["C", 0.8333, 0.8333, 0.0695], ["C", 0.6667, 1.0, 0.0695], ["C", 0.8333, 0.3333, 0.0695], ["C", 0.0, 0.6667, 0.0695], ["C", 0.0, 0.1667, 0.0695], ["Si", 0.1667, 0.5, 0.1114], ["Si", 0.3333, 0.8333, 0.1114], ["Si", 0.1667, 1.0, 0.1114], ["Si", 0.3333, 0.3333, 0.1114], ["Si", 0.5, 0.6667, 0.1114], ["Si", 0.5, 0.1667, 0.1114], ["Si", 0.6667, 0.5, 0.1114], ["Si", 0.8333, 0.8333, 0.1114], ["Si", 0.6667, 1.0, 0.1114], ["Si", 0.8333, 0.3333, 0.1114], ["Si", 0.0, 0.6667, 0.1114], ["Si", 0.0, 0.1667, 0.1114], ["C", 0.1667, 0.6667, 0.1254], ["C", 0.3333, 0.0, 0.1254], ["C", 0.1667, 0.1667, 0.1254], ["C", 0.3333, 0.5, 0.1254], ["C", 0.5, 0.8333, 0.1254], ["C", 0.5, 0.3333, 0.1254], ["C", 0.6667, 0.6667, 0.1254], ["C", 0.8333, 0.0, 0.1254], ["C", 0.6667, 0.1667, 0.1254], ["C", 0.8333, 0.5, 0.1254], ["C", 0.0, 0.8333, 0.1254], ["C", 0.0, 0.3333, 0.1254], ["Si", 0.1667, 0.6667, 0.1672], ["Si", 0.3333, 0.0, 0.1672], ["Si", 0.1667, 0.1667, 0.1672], ["Si", 0.3333, 0.5, 0.1672], ["Si", 0.5, 0.8333, 0.1672], ["Si", 0.5, 0.3333, 0.1672], ["Si", 0.6667, 0.6667, 0.1672], ["Si", 0.8333, 0.0, 0.1672], ["Si", 0.6667, 0.1667, 0.1672], ["Si", 0.8333, 0.5, 0.1672], ["Si", 0.0, 0.8333, 0.1672], ["Si", 0.0, 0.3333, 0.1672], ["C", 1.0, 0.5, 0.181], ["C", 0.1667, 0.8333, 0.181], ["C", 0.0, 0.0, 0.181], ["C", 0.1667, 0.3333, 0.181], ["C", 0.3333, 0.6667, 0.181], ["C", 0.3333, 0.1667, 0.181], ["C", 0.5, 0.5, 0.181], ["C", 0.6667, 0.8333, 0.181], ["C", 0.5, 1.0, 0.181], ["C", 0.6667, 0.3333, 0.181], ["C", 0.8333, 0.6667, 0.181], ["C", 0.8333, 0.1667, 0.181], ["Si", 1.0, 0.5, 0.2229], ["Si", 0.1667, 0.8333, 0.2229], ["Si", 0.0, 0.0, 0.2229], ["Si", 0.1667, 0.3333, 0.2229], ["Si", 0.3333, 0.6667, 0.2229], ["Si", 0.3333, 0.1667, 0.2229], ["Si", 0.5, 0.5, 0.2229], ["Si", 0.6667, 0.8333, 0.2229], ["Si", 0.5, 1.0, 0.2229], ["Si", 0.6667, 0.3333, 0.2229], ["Si", 0.8333, 0.6667, 0.2229], ["Si", 0.8333, 0.1667, 0.2229], ["C", 0.1667, 0.6667, 0.2369], ["C", 0.3333, 0.0, 0.2369], ["C", 0.1667, 0.1667, 0.2369], ["C", 0.3333, 0.5, 0.2369], ["C", 0.5, 0.8333, 0.2369], ["C", 0.5, 0.3333, 0.2369], ["C", 0.6667, 0.6667, 0.2369], ["C", 0.8333, 0.0, 0.2369], ["C", 0.6667, 0.1667, 0.2369], ["C", 0.8333, 0.5, 0.2369], ["C", 0.0, 0.8333, 0.2369], ["C", 0.0, 0.3333, 0.2369], ["H", 0.1667, 0.6667, 0.2605], ["H", 0.3333, 0.0, 0.2605], ["H", 0.1667, 0.1667, 0.2605], ["H", 0.3333, 0.5, 0.2605], ["H", 0.5, 0.8333, 0.2605], ["H", 0.5, 0.3333, 0.2605], ["H", 0.6667, 0.6667, 0.2605], ["H", 0.8333, 0.0, 0.2605], ["H", 0.6667, 0.1667, 0.2605], ["H", 0.8333, 0.5, 0.2605], ["H", 0.0, 0.8333, 0.2605], ["H", 0.0, 0.3333, 0.2605], ["N", 0.3882, 0.0617, 0.8433], ["N", 0.3378, 0.6605, 0.9619], ["O", 0.885, 0.9806, 0.7409], ["O", 0.0024, 0.5709, 0.8696], ["O", 0.6406, 0.8564, 0.7658], ["O", 0.5015, 0.1705, 0.7036], ["O", 0.659, 0.9994, 0.8559], ["Al", 0.3476, 0.1857, 0.7145], ["Al", 0.8215, 0.5161, 0.9459], ["N", 0.4034, 0.9479, 0.7535], ["Al", 0.3887, 0.2326, 0.8302], ["O", 0.7293, 0.4763, 0.9111], ["Al", 0.828, 0.9914, 0.9472], ["O", 0.4309, 0.4547, 0.9125], ["N", 0.6577, 0.0145, 0.7012], ["N", 0.8426, 0.1689, 0.6441], ["Al", 0.1164, 0.2959, 0.831], ["Mg", 0.8209, 0.0759, 0.8278], ["Mg", 0.4986, 0.3365, 0.9386], ["Mg", 0.7353, 0.7229, 0.8354], ["Mg", 0.6261, 0.8466, 0.8834], ["Al", 0.8259, 0.1871, 0.7129], ["Al", 0.9531, 0.6883, 0.8535], ["Al", 0.0485, 0.0935, 0.7228], ["O", 0.6935, 0.683, 0.7397], ["Mg", 0.551, 0.6531, 0.779], ["O", 0.846, 0.2383, 0.7517], ["Mg", 0.156, 0.8629, 0.7325], ["N", 0.2269, 0.4626, 0.8515], ["O", 0.6007, 0.0669, 0.8013], ["O", 0.668, 0.3378, 0.6421], ["Mg", 0.5074, 0.5233, 0.7193], ["O", 0.8251, 0.8132, 0.6895], ["O", 0.1554, 0.8112, 0.6453], ["Al", 0.8226, 0.8408, 0.7684], ["Mg", 0.6844, 0.8507, 0.7202], ["Al", 0.4355, 0.5821, 0.9385], ["Mg", 0.2724, 0.8437, 0.8309], ["Al", 0.16, 0.1771, 0.947], ["O", 0.9088, 0.8251, 0.8635], ["O", 0.818, 0.9752, 0.9079], ["O", 0.3606, 0.3422, 0.6953], ["Mg", 0.6808, 0.3569, 0.7171], ["Al", 0.8169, 0.4826, 0.6644], ["N", 0.001, 0.1332, 0.854], ["Al", 0.5104, 0.898, 0.7801], ["Al", 0.2959, 0.3055, 0.7698], ["O", 0.1675, 0.5349, 0.9126], ["Al", 0.7104, 0.4043, 0.8237], ["N", 0.8361, 0.3486, 0.6932], ["N", 0.0892, 0.2041, 0.9129], ["O", 0.1771, 0.3465, 0.6444], ["O", 0.2149, 0.0139, 0.9035], ["Al", 0.671, 0.6681, 0.6665], ["Mg", 0.9364, 0.132, 0.7716], ["Al", 0.3738, 0.1196, 0.8827], ["O", 0.5569, 0.6694, 0.8553], ["O", 0.9814, 0.1734, 0.6971], ["O", 0.1612, 0.54, 0.6883], ["O", 0.3437, 0.843, 0.6931], ["Mg", 0.5055, 0.35, 0.6641], ["N", 0.4011, 0.7234, 0.8016], ["O", 0.1656, 0.3302, 0.9652], ["Mg", 0.489, 0.1454, 0.776], ["Mg", 0.5842, 0.5017, 0.8822], ["O", 0.6736, 0.8242, 0.6432], ["Al", 0.1797, 0.667, 0.9414], ["O", 0.3832, 0.4928, 0.76], ["O", 0.1754, 0.8328, 0.9627], ["Mg", 0.0264, 0.8575, 0.6721], ["Mg", 0.8428, 0.0045, 0.6655], ["O", 0.6754, 0.3442, 0.9629], ["Al", 0.1709, 0.5768, 0.8752], ["O", 0.333, 0.6799, 0.6436], ["O", 0.0104, 0.7033, 0.7019], ["Mg", 0.0027, 0.3487, 0.6657], ["Mg", 0.8158, 0.3959, 0.8829], ["Al", 0.2093, 0.7086, 0.67], ["O", 0.5215, 0.747, 0.9176], ["O", 0.7401, 0.6715, 0.7941], ["O", 0.6773, 0.8523, 0.965], ["O", 0.3419, 0.1867, 0.6431], ["O", 0.7085, 0.2764, 0.8479], ["O", 0.403, 0.2957, 0.8669], ["Al", 0.4766, 0.988, 0.7148], ["Mg", 0.513, 0.8435, 0.6679], ["O", 0.5029, 0.504, 0.9649], ["Mg", 0.272, 0.5975, 0.7685], ["O", 0.8257, 0.662, 0.9639], ["O", 0.5128, 0.9994, 0.6427], ["O", 0.2506, 0.2512, 0.8096], ["O", 0.8492, 0.2596, 0.9056], ["Al", 0.578, 0.0921, 0.84], ["O", 0.8142, 0.5169, 0.7421], ["N", 0.1659, 0.0357, 0.7057], ["O", 0.0777, 0.5274, 0.7586], ["O", 0.8239, 0.6525, 0.6428], ["O", 0.5227, 0.673, 0.6904], ["O", 0.5396, 0.3187, 0.8064], ["O", 0.0726, 0.7986, 0.8255], ["O", 0.0137, 0.0042, 0.6442], ["O", 0.4946, 0.1623, 0.9124], ["Al", 0.8231, 0.6626, 0.7157], ["O", 0.969, 0.7912, 0.7596], ["O", 0.8527, 0.4713, 0.7975], ["O", 0.9951, 0.0158, 0.9634], ["N", 0.315, 0.1568, 0.9595], ["O", 0.9784, 0.506, 0.6427], ["O", 0.5112, 0.5192, 0.6426], ["O", 0.4031, 0.2434, 0.752], ["O", 0.7545, 0.5511, 0.8483], ["Al", 0.3218, 0.9953, 0.9378], ["Mg", 0.6709, 0.1636, 0.6641], ["Mg", 0.0067, 0.5203, 0.7175], ["Al", 0.8583, 0.616, 0.7752], ["Al", 0.9371, 0.3842, 0.7776], ["Mg", 0.0267, 0.9901, 0.8926], ["O", 0.983, 0.2827, 0.8036], ["N", 0.5009, 0.0052, 0.9599], ["Al", 0.3869, 0.6453, 0.8394], ["Mg", 0.0291, 0.3565, 0.936], ["Mg", 0.0251, 0.9653, 0.8292], ["Mg", 0.6662, 0.1774, 0.9362], ["Mg", 0.1805, 0.1791, 0.6658], ["Mg", 0.2595, 0.3521, 0.8874], ["O", 0.1279, 0.2148, 0.7531], ["O", 0.8829, 0.9643, 0.8009], ["N", 0.6835, 0.5155, 0.6898], ["O", 0.8326, 0.1547, 0.962], ["Al", 0.9261, 0.1571, 0.8908], ["N", 0.9934, 0.5165, 0.9582], ["Al", 0.4569, 0.8348, 0.9413], ["O", 0.3149, 0.7382, 0.8602], ["O", 0.3107, 0.8308, 0.9204], ["Mg", 0.3298, 0.5161, 0.6702]]}, "structure_after_r2scan": {"lattice_angstrom": [[9.228, 5.328, 0.0], [-9.228, 5.328, 0.0], [0.0, 0.0, 45.184]], "sites_fractional": [["Si", 0.995, 0.4985, 0.606], ["Si", 0.1656, 0.8286, 0.6084], ["Si", 0.0017, 0.9992, 0.6072], ["Si", 0.1669, 0.3343, 0.6072], ["Si", 0.3331, 0.668, 0.6062], ["Si", 0.3338, 0.1667, 0.6071], ["Si", 0.5012, 0.502, 0.6056], ["Si", 0.6687, 0.8316, 0.6059], ["Si", 0.502, 0.9991, 0.6069], ["Si", 0.6656, 0.33, 0.6046], ["Si", 0.8316, 0.6627, 0.6058], ["Si", 0.835, 0.1648, 0.6078], ["C", 0.1654, 0.6649, 0.5931], ["C", 0.3319, 0.9976, 0.5941], ["C", 0.1666, 0.1669, 0.5933], ["C", 0.3335, 0.5007, 0.5931], ["C", 0.5011, 0.8319, 0.5927], ["C", 0.4996, 0.3334, 0.5925], ["C", 0.6677, 0.666, 0.592], ["C", 0.8349, 0.9975, 0.5927], ["C", 0.6668, 0.1651, 0.5921], ["C", 0.8311, 0.4982, 0.5916], ["C", 0.0007, 0.8314, 0.5939], ["C", 0.0015, 0.3348, 0.593], ["Si", 0.1664, 0.6664, 0.551], ["Si", 0.3327, 0.9993, 0.5516], ["Si", 0.1662, 0.1666, 0.5512], ["Si", 0.333, 0.5, 0.5509], ["Si", 0.5004, 0.8332, 0.5509], ["Si", 0.4997, 0.3331, 0.5507], ["Si", 0.667, 0.6667, 0.5505], ["Si", 0.8337, 0.9995, 0.5511], ["Si", 0.6667, 0.1662, 0.5508], ["Si", 0.8329, 0.4995, 0.5503], ["Si", 0.0003, 0.8331, 0.5513], ["Si", 0.0003, 0.3336, 0.5512], ["C", 0.1667, 0.5, 0.537], ["C", 0.3333, 0.8333, 0.537], ["C", 0.1667, 1.0, 0.537], ["C", 0.3333, 0.3333, 0.537], ["C", 0.5, 0.6667, 0.537], ["C", 0.5, 0.1667, 0.537], ["C", 0.6667, 0.5, 0.537], ["C", 0.8333, 0.8333, 0.537], ["C", 0.6667, 1.0, 0.537], ["C", 0.8333, 0.3333, 0.537], ["C", 0.0, 0.6667, 0.537], ["C", 0.0, 0.1667, 0.537], ["Si", 0.1667, 0.5, 0.4951], ["Si", 0.3333, 0.8333, 0.4951], ["Si", 0.1667, 1.0, 0.4951], ["Si", 0.3333, 0.3333, 0.4951], ["Si", 0.5, 0.6667, 0.4951], ["Si", 0.5, 0.1667, 0.4951], ["Si", 0.6667, 0.5, 0.4951], ["Si", 0.8333, 0.8333, 0.4951], ["Si", 0.6667, 1.0, 0.4951], ["Si", 0.8333, 0.3333, 0.4951], ["Si", 0.0, 0.6667, 0.4951], ["Si", 0.0, 0.1667, 0.4951], ["C", 0.1667, 0.6667, 0.4811], ["C", 0.3333, 0.0, 0.4811], ["C", 0.1667, 0.1667, 0.4811], ["C", 0.3333, 0.5, 0.4811], ["C", 0.5, 0.8333, 0.4811], ["C", 0.5, 0.3333, 0.4811], ["C", 0.6667, 0.6667, 0.4811], ["C", 0.8333, 0.0, 0.4811], ["C", 0.6667, 0.1667, 0.4811], ["C", 0.8333, 0.5, 0.4811], ["C", 0.0, 0.8333, 0.4811], ["C", 0.0, 0.3333, 0.4811], ["Si", 0.1667, 0.6667, 0.4393], ["Si", 0.3333, 0.0, 0.4393], ["Si", 0.1667, 0.1667, 0.4393], ["Si", 0.3333, 0.5, 0.4393], ["Si", 0.5, 0.8333, 0.4393], ["Si", 0.5, 0.3333, 0.4393], ["Si", 0.6667, 0.6667, 0.4393], ["Si", 0.8333, 0.0, 0.4393], ["Si", 0.6667, 0.1667, 0.4393], ["Si", 0.8333, 0.5, 0.4393], ["Si", 0.0, 0.8333, 0.4393], ["Si", 0.0, 0.3333, 0.4393], ["C", 1.0, 0.5, 0.4255], ["C", 0.1667, 0.8333, 0.4255], ["C", 0.0, 0.0, 0.4255], ["C", 0.1667, 0.3333, 0.4255], ["C", 0.3333, 0.6667, 0.4255], ["C", 0.3333, 0.1667, 0.4255], ["C", 0.5, 0.5, 0.4255], ["C", 0.6667, 0.8333, 0.4255], ["C", 0.5, 1.0, 0.4255], ["C", 0.6667, 0.3333, 0.4255], ["C", 0.8333, 0.6667, 0.4255], ["C", 0.8333, 0.1667, 0.4255], ["Si", 1.0, 0.5, 0.3836], ["Si", 0.1667, 0.8333, 0.3836], ["Si", 0.0, 0.0, 0.3836], ["Si", 0.1667, 0.3333, 0.3836], ["Si", 0.3333, 0.6667, 0.3836], ["Si", 0.3333, 0.1667, 0.3836], ["Si", 0.5, 0.5, 0.3836], ["Si", 0.6667, 0.8333, 0.3836], ["Si", 0.5, 1.0, 0.3836], ["Si", 0.6667, 0.3333, 0.3836], ["Si", 0.8333, 0.6667, 0.3836], ["Si", 0.8333, 0.1667, 0.3836], ["C", 0.1667, 0.6667, 0.3696], ["C", 0.3333, 0.0, 0.3696], ["C", 0.1667, 0.1667, 0.3696], ["C", 0.3333, 0.5, 0.3696], ["C", 0.5, 0.8333, 0.3696], ["C", 0.5, 0.3333, 0.3696], ["C", 0.6667, 0.6667, 0.3696], ["C", 0.8333, 0.0, 0.3696], ["C", 0.6667, 0.1667, 0.3696], ["C", 0.8333, 0.5, 0.3696], ["C", 0.0, 0.8333, 0.3696], ["C", 0.0, 0.3333, 0.3696], ["H", 0.1667, 0.6667, 0.346], ["H", 0.3333, 0.0, 0.346], ["H", 0.1667, 0.1667, 0.346], ["H", 0.3333, 0.5, 0.346], ["H", 0.5, 0.8333, 0.346], ["H", 0.5, 0.3333, 0.346], ["H", 0.6667, 0.6667, 0.346], ["H", 0.8333, 0.0, 0.346], ["H", 0.6667, 0.1667, 0.346], ["H", 0.8333, 0.5, 0.346], ["H", 0.0, 0.8333, 0.346], ["H", 0.0, 0.3333, 0.346], ["Si", 0.9983, 0.5045, 0.9974], ["Si", 0.1675, 0.8336, 0.9993], ["Si", 0.9992, 0.001, 0.0014], ["Si", 0.1673, 0.3356, 0.0015], ["Si", 0.3338, 0.665, 0.0], ["Si", 0.3298, 0.1635, 0.9981], ["Si", 0.5004, 0.5015, 0.0012], ["Si", 0.666, 0.8349, 0.0014], ["Si", 0.4993, 1.0, 0.9979], ["Si", 0.6669, 0.3345, 0.0006], ["Si", 0.831, 0.6682, 0.9997], ["Si", 0.8333, 0.167, 0.9999], ["C", 0.1658, 0.6664, 0.0133], ["C", 0.3334, 0.0005, 0.0132], ["C", 0.1663, 0.1671, 0.0141], ["C", 0.3336, 0.5, 0.0148], ["C", 0.4992, 0.8343, 0.0139], ["C", 0.4986, 0.3318, 0.0131], ["C", 0.6666, 0.6686, 0.0144], ["C", 0.8338, 0.0019, 0.0146], ["C", 0.6668, 0.1671, 0.013], ["C", 0.8326, 0.5014, 0.0137], ["C", 0.0, 0.8343, 0.0131], ["C", 0.9986, 0.3362, 0.0127], ["Si", 0.1663, 0.6663, 0.0552], ["Si", 0.3335, 0.0, 0.0551], ["Si", 0.1669, 0.1664, 0.0558], ["Si", 0.3334, 0.5002, 0.0561], ["Si", 0.4994, 0.8335, 0.0555], ["Si", 0.4994, 0.3324, 0.0554], ["Si", 0.6666, 0.6669, 0.0559], ["Si", 0.8334, 0.0006, 0.0561], ["Si", 0.6665, 0.1664, 0.0553], ["Si", 0.8335, 0.5002, 0.0555], ["Si", 0.0001, 0.8333, 0.0554], ["Si", 0.9993, 0.3342, 0.0552], ["C", 0.1667, 0.5, 0.0695], ["C", 0.3333, 0.8333, 0.0695], ["C", 0.1667, 1.0, 0.0695], ["C", 0.3333, 0.3333, 0.0695], ["C", 0.5, 0.6667, 0.0695], ["C", 0.5, 0.1667, 0.0695], ["C", 0.6667, 0.5, 0.0695], ["C", 0.8333, 0.8333, 0.0695], ["C", 0.6667, 1.0, 0.0695], ["C", 0.8333, 0.3333, 0.0695], ["C", 0.0, 0.6667, 0.0695], ["C", 0.0, 0.1667, 0.0695], ["Si", 0.1667, 0.5, 0.1114], ["Si", 0.3333, 0.8333, 0.1114], ["Si", 0.1667, 1.0, 0.1114], ["Si", 0.3333, 0.3333, 0.1114], ["Si", 0.5, 0.6667, 0.1114], ["Si", 0.5, 0.1667, 0.1114], ["Si", 0.6667, 0.5, 0.1114], ["Si", 0.8333, 0.8333, 0.1114], ["Si", 0.6667, 1.0, 0.1114], ["Si", 0.8333, 0.3333, 0.1114], ["Si", 0.0, 0.6667, 0.1114], ["Si", 0.0, 0.1667, 0.1114], ["C", 0.1667, 0.6667, 0.1254], ["C", 0.3333, 0.0, 0.1254], ["C", 0.1667, 0.1667, 0.1254], ["C", 0.3333, 0.5, 0.1254], ["C", 0.5, 0.8333, 0.1254], ["C", 0.5, 0.3333, 0.1254], ["C", 0.6667, 0.6667, 0.1254], ["C", 0.8333, 0.0, 0.1254], ["C", 0.6667, 0.1667, 0.1254], ["C", 0.8333, 0.5, 0.1254], ["C", 0.0, 0.8333, 0.1254], ["C", 0.0, 0.3333, 0.1254], ["Si", 0.1667, 0.6667, 0.1672], ["Si", 0.3333, 0.0, 0.1672], ["Si", 0.1667, 0.1667, 0.1672], ["Si", 0.3333, 0.5, 0.1672], ["Si", 0.5, 0.8333, 0.1672], ["Si", 0.5, 0.3333, 0.1672], ["Si", 0.6667, 0.6667, 0.1672], ["Si", 0.8333, 0.0, 0.1672], ["Si", 0.6667, 0.1667, 0.1672], ["Si", 0.8333, 0.5, 0.1672], ["Si", 0.0, 0.8333, 0.1672], ["Si", 0.0, 0.3333, 0.1672], ["C", 1.0, 0.5, 0.181], ["C", 0.1667, 0.8333, 0.181], ["C", 0.0, 0.0, 0.181], ["C", 0.1667, 0.3333, 0.181], ["C", 0.3333, 0.6667, 0.181], ["C", 0.3333, 0.1667, 0.181], ["C", 0.5, 0.5, 0.181], ["C", 0.6667, 0.8333, 0.181], ["C", 0.5, 1.0, 0.181], ["C", 0.6667, 0.3333, 0.181], ["C", 0.8333, 0.6667, 0.181], ["C", 0.8333, 0.1667, 0.181], ["Si", 1.0, 0.5, 0.2229], ["Si", 0.1667, 0.8333, 0.2229], ["Si", 0.0, 0.0, 0.2229], ["Si", 0.1667, 0.3333, 0.2229], ["Si", 0.3333, 0.6667, 0.2229], ["Si", 0.3333, 0.1667, 0.2229], ["Si", 0.5, 0.5, 0.2229], ["Si", 0.6667, 0.8333, 0.2229], ["Si", 0.5, 1.0, 0.2229], ["Si", 0.6667, 0.3333, 0.2229], ["Si", 0.8333, 0.6667, 0.2229], ["Si", 0.8333, 0.1667, 0.2229], ["C", 0.1667, 0.6667, 0.2369], ["C", 0.3333, 0.0, 0.2369], ["C", 0.1667, 0.1667, 0.2369], ["C", 0.3333, 0.5, 0.2369], ["C", 0.5, 0.8333, 0.2369], ["C", 0.5, 0.3333, 0.2369], ["C", 0.6667, 0.6667, 0.2369], ["C", 0.8333, 0.0, 0.2369], ["C", 0.6667, 0.1667, 0.2369], ["C", 0.8333, 0.5, 0.2369], ["C", 0.0, 0.8333, 0.2369], ["C", 0.0, 0.3333, 0.2369], ["H", 0.1667, 0.6667, 0.2605], ["H", 0.3333, 0.0, 0.2605], ["H", 0.1667, 0.1667, 0.2605], ["H", 0.3333, 0.5, 0.2605], ["H", 0.5, 0.8333, 0.2605], ["H", 0.5, 0.3333, 0.2605], ["H", 0.6667, 0.6667, 0.2605], ["H", 0.8333, 0.0, 0.2605], ["H", 0.6667, 0.1667, 0.2605], ["H", 0.8333, 0.5, 0.2605], ["H", 0.0, 0.8333, 0.2605], ["H", 0.0, 0.3333, 0.2605], ["N", 0.3873, 0.0595, 0.8444], ["N", 0.336, 0.6583, 0.9621], ["O", 0.8833, 0.9698, 0.741], ["O", 0.9994, 0.5682, 0.8709], ["O", 0.6389, 0.8459, 0.7653], ["O", 0.4987, 0.1604, 0.7048], ["O", 0.6538, 0.9902, 0.857], ["Al", 0.3439, 0.175, 0.7149], ["Al", 0.8208, 0.5139, 0.9462], ["N", 0.4038, 0.9349, 0.7542], ["Al", 0.3881, 0.2283, 0.8305], ["O", 0.7293, 0.4753, 0.9113], ["Al", 0.8269, 0.9912, 0.9477], ["O", 0.4273, 0.4506, 0.913], ["N", 0.6564, 0.0072, 0.7009], ["N", 0.841, 0.1633, 0.6441], ["Al", 0.1121, 0.288, 0.8312], ["Mg", 0.8127, 0.0685, 0.828], ["Mg", 0.4973, 0.3346, 0.9393], ["Mg", 0.7269, 0.7112, 0.8352], ["Mg", 0.6274, 0.8389, 0.8841], ["Al", 0.8234, 0.1805, 0.7126], ["Al", 0.9449, 0.6817, 0.8551], ["Al", 0.0456, 0.0869, 0.7231], ["O", 0.6911, 0.6728, 0.7394], ["Mg", 0.5475, 0.6401, 0.778], ["O", 0.8424, 0.2297, 0.7515], ["Mg", 0.1459, 0.8544, 0.7336], ["N", 0.2203, 0.4544, 0.852], ["O", 0.5973, 0.0525, 0.8025], ["O", 0.6649, 0.3317, 0.6419], ["Mg", 0.5051, 0.5149, 0.7186], ["O", 0.821, 0.8045, 0.6891], ["O", 0.1531, 0.8059, 0.6453], ["Al", 0.8183, 0.8304, 0.7687], ["Mg", 0.6834, 0.8429, 0.72], ["Al", 0.4321, 0.5785, 0.9389], ["Mg", 0.2641, 0.8447, 0.8343], ["Al", 0.1586, 0.1748, 0.9471], ["O", 0.8951, 0.8142, 0.865], ["O", 0.8165, 0.9717, 0.9086], ["O", 0.3585, 0.3321, 0.6956], ["Mg", 0.6786, 0.3485, 0.7167], ["Al", 0.8133, 0.4754, 0.6639], ["N", 0.994, 0.1251, 0.854], ["Al", 0.5088, 0.8838, 0.7809], ["Al", 0.2907, 0.2949, 0.7699], ["O", 0.1676, 0.5304, 0.9128], ["Al", 0.7094, 0.3952, 0.8236], ["N", 0.834, 0.3416, 0.6927], ["N", 0.0859, 0.1993, 0.9131], ["O", 0.1751, 0.3419, 0.6443], ["O", 0.2122, 0.0096, 0.9039], ["Al", 0.6679, 0.6613, 0.6658], ["Mg", 0.9281, 0.1197, 0.7718], ["Al", 0.3714, 0.118, 0.8833], ["O", 0.5518, 0.6575, 0.8566], ["O", 0.9787, 0.1663, 0.6972], ["O", 0.1585, 0.535, 0.6876], ["O", 0.3439, 0.8361, 0.6928], ["Mg", 0.5022, 0.3437, 0.6636], ["N", 0.4065, 0.705, 0.8012], ["O", 0.1658, 0.3289, 0.9652], ["Mg", 0.4855, 0.1312, 0.7766], ["Mg", 0.5796, 0.497, 0.8826], ["O", 0.6712, 0.8186, 0.643], ["Al", 0.1781, 0.6626, 0.9415], ["O", 0.3795, 0.4802, 0.7587], ["O", 0.1743, 0.8299, 0.9629], ["Mg", 0.0244, 0.8521, 0.672], ["Mg", 0.8405, 0.9983, 0.6653], ["O", 0.6746, 0.3428, 0.963], ["Al", 0.1677, 0.5711, 0.8754], ["O", 0.3325, 0.676, 0.6433], ["O", 0.0056, 0.6974, 0.7023], ["Mg", 0.0003, 0.3437, 0.6652], ["Mg", 0.8117, 0.3903, 0.8832], ["Al", 0.2103, 0.7044, 0.6694], ["O", 0.5187, 0.7431, 0.9181], ["O", 0.7335, 0.6582, 0.794], ["O", 0.6775, 0.8512, 0.9653], ["O", 0.3389, 0.1826, 0.643], ["O", 0.7103, 0.2684, 0.8477], ["O", 0.3991, 0.2925, 0.867], ["Al", 0.4749, 0.9777, 0.7154], ["Mg", 0.5119, 0.8391, 0.6674], ["O", 0.5012, 0.5023, 0.9651], ["Mg", 0.2703, 0.5873, 0.7684], ["O", 0.8252, 0.6603, 0.9638], ["O", 0.5115, 0.9951, 0.6425], ["O", 0.2508, 0.2485, 0.8099], ["O", 0.8467, 0.2548, 0.9057], ["Al", 0.5743, 0.0837, 0.8409], ["O", 0.8114, 0.5088, 0.7415], ["N", 0.1615, 0.0274, 0.7058], ["O", 0.0761, 0.518, 0.7582], ["O", 0.8191, 0.6457, 0.6426], ["O", 0.5199, 0.6657, 0.6901], ["O", 0.5384, 0.3081, 0.8064], ["O", 0.0666, 0.7982, 0.8281], ["O", 0.012, 0.9998, 0.6443], ["O", 0.4948, 0.1629, 0.9124], ["Al", 0.8174, 0.6525, 0.7148], ["O", 0.9671, 0.7822, 0.7614], ["O", 0.8495, 0.4616, 0.797], ["O", 0.9937, 0.0152, 0.9638], ["N", 0.3131, 0.1536, 0.9597], ["O", 0.9749, 0.5007, 0.6425], ["O", 0.5079, 0.5139, 0.6425], ["O", 0.3927, 0.225, 0.7531], ["O", 0.7506, 0.5415, 0.8483], ["Al", 0.3184, 0.9911, 0.9385], ["Mg", 0.669, 0.1575, 0.6638], ["Mg", 0.0049, 0.5138, 0.7171], ["Al", 0.8509, 0.6042, 0.7748], ["Al", 0.9351, 0.3754, 0.7773], ["Mg", 0.0195, 0.981, 0.8943], ["O", 0.979, 0.2738, 0.8035], ["N", 0.4973, 0.002, 0.9598], ["Al", 0.3829, 0.6347, 0.8395], ["Mg", 0.0262, 0.3517, 0.9363], ["Mg", 0.0133, 0.9579, 0.831], ["Mg", 0.664, 0.1754, 0.9366], ["Mg", 0.1782, 0.174, 0.6659], ["Mg", 0.2563, 0.3503, 0.8879], ["O", 0.1217, 0.2048, 0.7538], ["O", 0.8732, 0.952, 0.8015], ["N", 0.6784, 0.5061, 0.6892], ["O", 0.8318, 0.1544, 0.9622], ["Al", 0.9236, 0.1523, 0.8908], ["N", 0.9925, 0.5141, 0.9583], ["Al", 0.4539, 0.832, 0.9413], ["O", 0.3116, 0.7305, 0.8595], ["O", 0.3075, 0.827, 0.9204], ["Mg", 0.3282, 0.512, 0.6694]]}, "definitions": "The barrier for holes is the channel's valence edge less the insulator's, and that for electrons is the insulator's conduction edge less the channel's. By our own rule, the glass's valence edge passes over one filled level for every 20 anions, which in oxides usually puts it 0.2 to 0.7 eV under the highest, and with nitrogen can put it further. Its conduction edge passes over up to as many empty levels that are spread over fewer than ten atoms.", "run_times": ["r²SCAN and HSE06 on the channel's crystal (8 atoms): 8 s on 16 vCPUs (Intel Xeon).", "melt, quench and vibrations of the glass with PET-MAD, 6 runs (128 atoms): 2,380 to 2,779 s each on 4 vCPUs (AMD EPYC).", "r²SCAN relaxation of the glass in the DFT code, 6 runs (128 atoms): 133 to 356 s each on 16 vCPUs (AMD EPYC).", "levels of the glass in the DFT code, once with HSE06 and twice with dielectric-dependent PBE0, 6 runs (128 atoms): 205 to 365 s each on 16 vCPUs (AMD EPYC, Intel Xeon).", "melt and quench of the insulator on the channel with PET-MAD, 10 runs (303 atoms): 618 to 1,662 s each on 16 vCPUs (AMD EPYC, Intel Xeon).", "r²SCAN relaxation of the stack in the DFT code, 10 runs (399 atoms): 177 to 611 s each on 16 vCPUs (Intel Xeon)."]}